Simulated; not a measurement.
{"title": "the dangling bond of (*C)₃Si• taking F from CF₄, on 4H-SiC(0001), with one H on each top Si atom", "sort": "a dangling bond's halogenation", "process": "chemical etching, by neutral molecules or atoms in a vacuum, with no ions, light or solvent", "equation": "(*C)₃Si• + CF₄(g) → (*C)₃SiF + CF₃(g)", "notation": "A star marks an atom that is bound to the rest of the solid, a dot a dangling bond, and (g) one molecule or atom in the gas.", "surface": "4H-SiC(0001), with one H on each top Si atom. On the reacting Si atom, H was taken off, which leaves a dangling bond.", "molecules": ["CF₄, carbon tetrafluoride"], "series": [{"series": "A dangling bond takes a halogen from a molecule (the surface: 4H-SiC(0001), with one H on each top Si atom; the site: 1; the atom's end groups: none; the atom's bonds to the solid: 3)", "what_changes": "the etchant", "here": "CF₄"}, {"series": "A dangling bond takes a halogen from a molecule (the etchant: CF₄; the atom's end groups: none; the atom's bonds to the solid: 3)", "what_changes": "the surface and its site", "here": "4H-SiC(0001), with one H on each top Si atom; site 1; (*C)₃Si"}], "method": {"slab": "The slab was cut from the bulk crystal, with 4 bilayers and an H-capped back. The lowest bilayer and its H are held. For this record DFT relaxed all but the 36 held atoms of the slab's 119 (Si₄₈C₄₈H₂₃), in a periodic cell of 10.65 by 10.65 Å at 120° (0.98 nm²) that is 27.5 Å high. The cell's sides and the held atoms' places were set beforehand, with our DFT code, another plane-wave PAW code.", "dft": "Plane-wave PAW DFT in VASP 6.6.1, with a cutoff of 500 eV, the Γ point alone, Gaussian smearing of 0.01 eV and a dipole correction. Each gas is one molecule in a box, at the same cutoff. The PAW datasets are VASP's C_GW_new, F_GW_new, H_GW and Si, whose projectors are applied in real space on slabs. Structures were converged on r²SCAN+rVV10's own forces, to 0.03 eV/Å unless a doubt says otherwise, by our optimiser, in which a learned potential only chooses the next point. Each energy is then a single point from a fresh start, with its total moment held at a whole number. Where a closed shell on a slab had orbitals that polarise easily, or a narrow gap, a start with opposed moments was tried too, and a triplet if that won, if the gap was narrow or, in r²SCAN+rVV10, if one atom had filled and empty levels close together. A molecule with a small gap was tried at other total moments. Other methods began from r²SCAN+rVV10's moments, and on a slab kept an open shell's total. The lowest state is given, and that search can miss a lower one. The values in HSE06-D3(BJ), rev-vdW-DF2 and RPBE are such single points on r²SCAN+rVV10's structures, and not those methods' own minima or saddles. RPBE has no dispersion term, so can put a state that dispersion binds, as it does a large adsorbed molecule, far too high. Short launches in RPBE start each run, seed its spins, and print the charges of r²SCAN+rVV10's orbitals, which they then hold still. Their energies and forces, of which VASP can warn, aren't used. HSE06's exact exchange is on VASP's coarser grid (PRECFOCK = Fast), which by an estimate puts about 1% of such cases off by 0.02 to 0.05 eV, or over 10% of a small value.", "search": "Paths were searched with the potential PET-MAD (PET-MAD-S 1.6, learned from r²SCAN without spin), with D3(BJ) added. From 1 choice of reacting atoms it relaxed 107 poses with the bonds half made, tried to climb from 13 of them to saddles, and drove the bonds from 10 other starts, and found 9 paths, repeats included. 2 of the lowest paths were then tried in DFT. The record gives one that runs downhill from the gas if there is one, and otherwise the lowest, preferring those without side reactions. Each saddle has a negative curvature in DFT, and was followed down on both sides. A lower path, or another reaction altogether, may exist. Any barrier between the gas and the path's start wasn't searched for in DFT. Beside those counts, a second search from 29 new starts, with another learned potential, offered DFT one further path. The path that is given came from it. The lowest product was also sought by a second search, from new starts.", "clusters": "A value “on a cluster” is the slab's in HSE06-D3(BJ), plus the named method's less HSE06-D3(BJ)'s on C4H9F4Si, which is cut from each structure around the reacting atoms, with H on its 9 cut bonds. A gas is its own cluster. Those runs are PySCF's, all-electron and scalar-relativistic (X2C), with density fitting and no counterpoise correction. The functionals are in x2c-TZVPPall with added diffuse functions, and the VV10 and rVV10 terms are evaluated on densities that were converged without them. CCSD(T) is on restricted Hartree–Fock orbitals in x2c-TZVPPall, with a frozen core, and without the empty natural orbitals that MP2 and HSE06 hardly fill. MP2 adds those orbitals and the step to x2c-QZVPPall with diffuse functions, without extrapolating. Whatever the cluster leaves out, such as most of a molecule's binding by dispersion, stays the hybrid's. As a test of the cut, the change from r²SCAN+rVV10 to HSE06-D3(BJ) in the barrier differs by 0.01 eV between cluster and slab, or 0% of that value. In six steps of deposition, ωB97M-V's values on a cluster lay a mean 0.07 eV (6%) from its values on the whole slab in our DFT code, mostly binding more, and 0.19 eV (25%) for one adsorption.", "zero_point_terms": "They are harmonic, from the vibrations of 9 atoms at and around the reacting bonds, with all the others held. DFT's are from central differences of 0.03 Å, which soften the turning of an X–H, so that a free H₂'s or HF's reads up to about 200i cm⁻¹. "}, "known_errors": ["For five abstractions of H from silanes and germane by H or Br atoms in the gas, whose measured activation energies are 0.03 to 0.22 eV, r²SCAN+rVV10 and HSE06-D3(BJ) gave no barrier, and CCSD(T) on r²SCAN+rVV10's paths was 67% too low, so all missed our mark. These checks, and any counts of repeated searches, are from calculations in our DFT code, another code. The quickest 26 of 28 steps that were searched afresh in both codes had the same sort of outcome, though in one a search found only a part of the path. Their r²SCAN+rVV10 barriers and other energies differed by a mean 0.018 eV (under 2%), and by at most 0.05 eV but for two reaction energies (0.13 and 0.28 eV), whose searches probably found different products. The other 2 weren't compared.", "In a random 44 steps with a whole barrier, a harder search from another seed moved that by a mean 0.04 eV (3%), and lowered no highest saddle by over 0.05 eV, but in two it found only a barrier 0.3 or 0.5 eV (5 or 48%) higher. Of eight with a partial or stray path, it lowered one by 1.05 eV (75% of those barriers' mean). Of 11 with no barrier, it gave a saddle in one. ", "Energies are electronic ones, extrapolated to no smearing, with no zero-point, thermal or entropy terms and no spin–orbit coupling. They hold for this slab and coverage, and the slab's size wasn't varied for this case."], "doubts": ["Semilocal DFT spreads an unpaired electron too widely, which usually lowers a radical's barriers, and can remove them."], "reacting_bonds": {"mechanism_searched": "The reacting Si atom takes F from the molecule, whose rest leaves as a radical.", "site_and_mechanism": "directly", "bonds_to_form": ["Si85–F121"], "bonds_to_break": ["F121–C120"]}, "outcome": "One saddle was found on the path.", "values": [{"quantity": "barrier", "definition": "The energy of the saddle less that of the adsorbed complex. The path itself starts 0.04 eV above the latter, and no barrier between those two was calculated.", "eV": {"r²SCAN+rVV10": 1.09, "CCSD(T) on a cluster": 1.55, "HSE06-D3(BJ)": 1.3, "rev-vdW-DF2": 0.86, "RPBE": 1.06, "ωB97M-V on a cluster": 1.33}, "agreement": "The slab's 3 methods with dispersion span 0.44 eV, or 40% of r²SCAN+rVV10's value.", "zero_point_term_to_add_eV": {"r²SCAN+rVV10": -0.07}}, {"quantity": "saddle's energy from the gas", "definition": "The energy of the saddle less that of the reactants apart. It's negative where the saddle lies below the gas's level.", "eV": {"r²SCAN+rVV10": 0.95, "CCSD(T) on a cluster": 1.43, "HSE06-D3(BJ)": 1.18, "rev-vdW-DF2": 0.73, "RPBE": 1.08, "ωB97M-V on a cluster": 1.21}, "agreement": "The slab's 3 methods with dispersion agree on the sign, and span 0.45 eV, or 47% of r²SCAN+rVV10's value. RPBE, without dispersion, has the same sign as r²SCAN+rVV10.", "zero_point_term_to_add_eV": {"r²SCAN+rVV10": -0.06}}, {"quantity": "reverse barrier", "definition": "The energy of the saddle less that of the path's end.", "eV": {"r²SCAN+rVV10": 2.25, "CCSD(T) on a cluster": 2.74, "HSE06-D3(BJ)": 2.36, "rev-vdW-DF2": 1.88, "RPBE": 1.94, "ωB97M-V on a cluster": 2.53}, "agreement": "The slab's 3 methods with dispersion span 0.48 eV, or 21% of r²SCAN+rVV10's value.", "zero_point_term_to_add_eV": {"r²SCAN+rVV10": -0.03}}, {"quantity": "adsorption energy", "definition": "The energy of the adsorbed complex less that of the reactants apart. It's negative where the gas binds, before it reacts. Only places near the reacting sites were searched.", "eV": {"r²SCAN+rVV10": -0.14, "CCSD(T) on a cluster": -0.12, "HSE06-D3(BJ)": -0.13, "rev-vdW-DF2": -0.13, "RPBE": 0.02, "ωB97M-V on a cluster": -0.11}, "agreement": "The slab's 3 methods with dispersion agree on the sign, and span 0.01 eV, or 7% of r²SCAN+rVV10's value.", "zero_point_term_to_add_eV": {"r²SCAN+rVV10": 0.0}}, {"quantity": "reaction energy", "definition": "The energy of the products apart less that of the reactants apart. It's negative where the step releases energy. The surface after was relaxed from this path's end, and may not be in its lowest form.", "eV": {"r²SCAN+rVV10": -1.12, "CCSD(T) on a cluster": -1.16, "HSE06-D3(BJ)": -1.03, "rev-vdW-DF2": -0.99, "RPBE": -0.95, "ωB97M-V on a cluster": -1.16}, "agreement": "The slab's 3 methods with dispersion agree on the sign, and span 0.13 eV, or 12% of r²SCAN+rVV10's value. RPBE, without dispersion, has the same sign as r²SCAN+rVV10.", "zero_point_term_to_add_eV": {"r²SCAN+rVV10": -0.04}}, {"quantity": "reaction energy before anything leaves", "definition": "The energy of the path's end less that of the reactants apart.", "eV": {"r²SCAN+rVV10": -1.3, "CCSD(T) on a cluster": -1.31, "HSE06-D3(BJ)": -1.18, "rev-vdW-DF2": -1.15, "RPBE": -0.86, "ωB97M-V on a cluster": -1.31}, "agreement": "The slab's 3 methods with dispersion agree on the sign, and span 0.15 eV, or 12% of r²SCAN+rVV10's value. RPBE, without dispersion, has the same sign as r²SCAN+rVV10.", "zero_point_term_to_add_eV": {"r²SCAN+rVV10": -0.04}}, {"quantity": "desorption energy of what leaves", "definition": "The energy of the products apart less that of the path's end. It includes the surface's relaxation afterwards, and no barrier to it was searched for.", "eV": {"r²SCAN+rVV10": 0.18, "CCSD(T) on a cluster": 0.15, "HSE06-D3(BJ)": 0.15, "rev-vdW-DF2": 0.16, "RPBE": -0.1, "ωB97M-V on a cluster": 0.16}, "agreement": "The slab's 3 methods with dispersion agree on the sign, and span 0.03 eV, or 17% of r²SCAN+rVV10's value. RPBE, without dispersion, has the opposite sign to r²SCAN+rVV10.", "zero_point_term_to_add_eV": {"r²SCAN+rVV10": 0.0}}], "rate_constants": {"about": "log₁₀ of rates in s⁻¹ over one saddle at one site, by harmonic transition-state theory. Each takes its method's energies, and r²SCAN+rVV10's quantum vibrations of the atoms that the zero-point terms cover, with those under 50 cm⁻¹ raised to that. The spread is that of the methods with dispersion. It isn't the whole error, since tunnelling, other paths, anharmonic motion and the other atoms' entropy are left out. None is given where a barrier is too low for the theory, or from a molecule that the method binds by under 3kT. They haven't been checked against measurements, and aren't rates of growth or etching.", "tables": [{"of": "From the gas over the saddle. It's for a free site and an ideal gas at 1 Torr, and holds while adsorbed molecules mostly desorb again. None is given where they would mostly fill the site.", "rates": [{"celsius": 25, "log10_per_second": {"r²SCAN+rVV10": -13.0, "CCSD(T) on a cluster": -21.2, "HSE06-D3(BJ)": -16.9, "rev-vdW-DF2": -9.3, "RPBE": -15.3, "ωB97M-V on a cluster": -17.5}, "spread_in_decades": 11.9}, {"celsius": 250, "log10_per_second": {"r²SCAN+rVV10": -6.0, "CCSD(T) on a cluster": -10.6, "HSE06-D3(BJ)": -8.2, "rev-vdW-DF2": -3.9, "RPBE": -7.3, "ωB97M-V on a cluster": -8.5}, "spread_in_decades": 6.7}, {"celsius": 600, "log10_per_second": {"r²SCAN+rVV10": -2.0, "CCSD(T) on a cluster": -4.8, "HSE06-D3(BJ)": -3.3, "rev-vdW-DF2": -0.7, "RPBE": -2.8, "ωB97M-V on a cluster": -3.5}, "spread_in_decades": 4.1}]}, {"of": "From the adsorbed complex over the saddle. The molecule can desorb instead, so this doesn't rank gases by how readily they react.", "rates": [{"celsius": 25, "log10_per_second": {"r²SCAN+rVV10": -5.0, "CCSD(T) on a cluster": -12.9, "HSE06-D3(BJ)": -8.7, "rev-vdW-DF2": -1.2, "RPBE": null, "ωB97M-V on a cluster": -9.1}, "spread_in_decades": 11.7}]}, {"of": "Backwards from the path's end over the saddle. The molecule can desorb instead, so this doesn't rank gases by how readily they react.", "rates": [{"celsius": 25, "log10_per_second": {"r²SCAN+rVV10": -25.7, "CCSD(T) on a cluster": -34.1, "HSE06-D3(BJ)": -27.6, "rev-vdW-DF2": -19.5, "RPBE": null, "ωB97M-V on a cluster": -30.4}, "spread_in_decades": 14.6}, {"celsius": 250, "log10_per_second": {"r²SCAN+rVV10": -9.5, "CCSD(T) on a cluster": -14.3, "HSE06-D3(BJ)": -10.6, "rev-vdW-DF2": -6.0, "RPBE": null, "ωB97M-V on a cluster": -12.2}, "spread_in_decades": 8.3}]}]}, "notes": ["A separate search over sites and conformers found no product of this equation alone that lies more than 0.05 eV below this path's."], "states": {"about": "All of these are r²SCAN+rVV10's, unless a key names another method. An atom's number is its place in the cell, and a bonded neighbour is any atom within about 1.3 times the sum of the covalent radii, which at a saddle can be a mere contact. Energies count from the surface before the step, with any arriving gas far away. An imaginary wavenumber is from DFT's curvature along a direction that the optimiser's model gave, so its size is roughly a lower limit. An atom's moment is that within its Voronoi cell. A slab's gap and edges are those of the whole thin slab at its k-points, surface states and underside included, so they aren't the material's own. Where a molecule has no bound empty level, its LUMO is a state of its box. The dipole is the whole cell's, and is positive where its positive end is on top. Bader's charges are from VASP's smooth valence density, in basins that critic2 found, and in tests lay up to 0.23 e from those of our DFT code (about 6% of Si's, and 10% of H's). ", "in_order": [{"state": "the surface before the step", "is": "a minimum", "bonded_neighbours_Å": {"Si85": "C82 1.88, C73 1.88, C83 1.88"}, "bader_charges_e": {"Si85": 2.06}, "moments_muB": {"cell": 1.0, "Si85": 0.64}, "gap_eV": {"r²SCAN+rVV10": 1.74, "HSE06-D3(BJ)": 2.21}, "band_edges_from_the_vacuum_eV": {"r²SCAN+rVV10": {"highest_filled": -5.37, "lowest_empty": -3.63}, "HSE06-D3(BJ)": {"highest_filled": -5.63, "lowest_empty": -3.42}}, "dipole_e_Å": -1.04}, {"state": "the arriving gas", "is": "a molecule of CF₄", "lengths_Å": {"F121–C120": 1.32}, "bonded_neighbours_Å": {"C120": "F123 1.32, F124 1.32, F121 1.32, F122 1.32", "F121": "C120 1.32"}, "bader_charges_e": {"C120": 2.64, "F121": -0.66}, "homo_lumo_gap_eV": {"r²SCAN+rVV10": 10.78, "HSE06-D3(BJ)": 11.86}}, {"state": "the adsorbed complex", "is": "a minimum off the path, the lowest that was found with the gas whole, which may lie at another site", "energy_eV": -0.14, "lengths_Å": {"F121–C120": 1.33, "F122–H112": 2.98, "F121–Si85": 3.84}, "bonded_neighbours_Å": {"Si85": "C83 1.88, C82 1.88, C73 1.88", "H112": "Si89 1.49", "C120": "F123 1.32, F122 1.33, F124 1.33, F121 1.33", "F121": "C120 1.33", "F122": "C120 1.33"}, "bader_charges_e": {"Si85": 2.07, "H112": -0.65, "C120": 2.63, "F121": -0.67, "F122": -0.66, "sum over the atoms from the gas": -0.02}, "moments_muB": {"cell": 1.0, "Si85": 0.63}, "gap_eV": {"r²SCAN+rVV10": 1.72, "HSE06-D3(BJ)": 2.19}, "dipole_e_Å": -1.04}, {"state": "the path's start", "is": "a minimum", "energy_eV": -0.1, "lengths_Å": {"Si85–F121": 3.74, "F121–C120": 1.33}}, {"state": "the saddle", "is": "a saddle", "energy_eV": 0.95, "lengths_Å": {"Si85–F121": 2.13, "F121–C120": 1.65}, "angles_deg": {"C120–F121–Si85": 178}, "imaginary_wavenumber_per_cm": 687, "bonded_neighbours_Å": {"Si85": "C83 1.87, C73 1.87, C82 1.87, F121 2.13", "C120": "F122 1.31, F123 1.31, F124 1.31, F121 1.65", "F121": "C120 1.65, Si85 2.13"}, "bader_charges_e": {"Si85": 2.44, "C120": 2.3, "F121": -0.64}, "moments_muB": {"cell": 1.0, "Si85": 0.32, "C120": 0.27}, "gap_eV": {"r²SCAN+rVV10": 0.85, "HSE06-D3(BJ)": 1.16}, "dipole_e_Å": -0.93}, {"state": "the path's end", "is": "a minimum", "energy_eV": -1.3, "lengths_Å": {"Si85–F121": 1.61, "F121–C120": 2.91}, "bonded_neighbours_Å": {"Si85": "F121 1.61, C82 1.86, C73 1.86, C83 1.86", "C120": "F123 1.32, F124 1.32, F122 1.32", "F121": "Si85 1.61"}, "bader_charges_e": {"Si85": 2.92, "C120": 1.98, "F121": -0.86}, "moments_muB": {"cell": 1.0, "C120": 0.7}, "gap_eV": {"r²SCAN+rVV10": 2.82, "HSE06-D3(BJ)": 3.42}, "dipole_e_Å": -1.21}, {"state": "the surface after the step", "is": "a minimum", "lengths_Å": {"Si85–F121": 1.61}, "bonded_neighbours_Å": {"Si85": "F121 1.61, C82 1.86, C83 1.86, C73 1.86", "F121": "Si85 1.61"}, "bader_charges_e": {"Si85": 2.92, "F121": -0.86}, "gap_eV": {"r²SCAN+rVV10": 2.82, "HSE06-D3(BJ)": 3.42}, "band_edges_from_the_vacuum_eV": {"r²SCAN+rVV10": {"highest_filled": -6.31, "lowest_empty": -3.49}, "HSE06-D3(BJ)": {"highest_filled": -6.71, "lowest_empty": -3.29}}, "dipole_e_Å": -1.14}, {"state": "the leaving gas", "is": "a molecule of CF₃", "bonded_neighbours_Å": {"C120": "F124 1.32, F122 1.32, F123 1.32"}, "bader_charges_e": {"C120": 1.98}, "moments_muB": {"molecule": 1.0, "C120": 0.74}, "homo_lumo_gap_eV": {"r²SCAN+rVV10": 3.85, "HSE06-D3(BJ)": 4.78}}]}, "structures": {"about": "Positions in Å of the reacting groups and the atoms that hold them, with the vacuum along +z. The minima and saddles are r²SCAN+rVV10's. The slab is periodic in its plane, so two bonded atoms may be printed a cell apart.", "the path's start": "C73 -0.88 4.61 14.65; C82 -3.55 3.07 14.65; C83 -3.55 6.16 14.65; Si85 -2.66 4.61 15.25; C120 -3.76 4.53 20.18; F121 -3.60 4.55 18.87; F122 -3.28 5.65 20.70; F123 -5.05 4.42 20.47; F124 -3.11 3.49 20.69", "the saddle": "C73 -0.88 4.61 14.65; C82 -3.55 3.07 14.65; C83 -3.56 6.16 14.65; Si85 -2.66 4.61 15.21; C120 -2.78 4.55 18.99; F121 -2.71 4.60 17.34; F122 -2.26 5.67 19.43; F123 -4.04 4.45 19.32; F124 -2.09 3.51 19.38", "the path's end": "C73 -0.89 4.61 14.65; C82 -3.55 3.08 14.65; C83 -3.55 6.15 14.65; Si85 -2.66 4.61 15.23; C120 -1.65 6.35 18.93; F121 -2.67 4.61 16.83; F122 -1.08 7.48 19.32; F123 -2.89 6.27 19.37; F124 -0.94 5.31 19.30"}, "notes_on_the_results": {"doubts": ["It ends on a hexagonally stacked bilayer, which is one of this polytype's two sorts of terrace."]}, "run_times": ["search for the step's paths with the learned potential PET-MAD and D3(BJ) (124 atoms): 2,441 s on 16 vCPUs (AMD EPYC).", "starts for a second search with the learned potential PET-MAD and D3(BJ) (124 atoms): 321 s on 8 vCPUs (AMD EPYC).", "searches for saddles and their ends with a learned potential, and not DFT (124 atoms): 27 s on one shared H100.", "single points on a second search's paths with the learned potential PET-MAD and D3(BJ) (124 atoms): 108 s on 4 vCPUs (AMD EPYC).", "search for the lowest product with the learned potential PET-MAD and D3(BJ) (124 atoms): 178 s on 16 vCPUs (AMD EPYC).", "first guesses at the step's saddles with the learned potential PET-MAD and D3(BJ) (124 atoms): 211 s on 16 vCPUs (Intel Xeon).", "relaxations with a learned potential, and not DFT (120 atoms): 8 s on one shared H100.", "checks of the proposed structures with the learned potential PET-MAD and D3(BJ) (124 atoms): 55 s on 8 vCPUs (Intel Xeon).", "single points of a molecule or a capped cluster in HSE06-D3(BJ), ωB97M-V, r²SCAN+rVV10, in a triple-zeta basis, in PySCF, 7 runs (4 to 18 atoms): 41 to 223 s each on 8 vCPUs (AMD EPYC, Intel Xeon).", "CCSD(T) of a molecule or a capped cluster in a triple-zeta basis, with MP2 in a quadruple-zeta one, in PySCF (13 atoms): 183 s on 16 vCPUs (AMD EPYC).", "CCSD(T) of a molecule or a capped cluster in a triple-zeta basis, with MP2 in a quadruple-zeta one, in PySCF, 3 runs (4 to 14 atoms): 42 to 105 s each on 8 vCPUs (AMD EPYC).", "CCSD(T) of a molecule or a capped cluster in a triple-zeta basis, with MP2 in a quadruple-zeta one, in PySCF, 3 runs (18 atoms): 1,433 to 2,864 s each on 32 vCPUs (AMD EPYC)."]}